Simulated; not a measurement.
{"formula": "RaAm(CO3)2F", "space_group": "R-3m", "property": "Bader charges", "method": {"name": "r²SCAN, with Bader's analysis of the density", "program": "our DFT code", "known_error": "In our tests on over 100 crystals, our DFT code's and VASP's mean charges of an element differed by 0.01 e in the median, and by about 0.3 e at most, in perchlorates, where our DFT code's match a calculation with all the electrons."}, "notes": ["A Bader charge is not an oxidation state: in a salt it's usually smaller, and in an alloy it also counts how the atoms share the space.", "Our own script averages the atoms' charges, and gives any maximum of the density on a bond between two like atoms of a non-metal or metalloid to those atoms.", "The values leave out spin–orbit coupling.", "The remaining notes are on the crystal's structure and ground state.", "Nearly all the compounds of Am and Ra from which the hull is built are copies of like elements' compounds, so a missing competing phase is likelier than usual.", "A partly filled 5f shell has several states in r²SCAN, and a calculation can end in one that is up to 0.1 eV per atom above the lowest, with another gap and another ranking of the magnetic orders. In our tests against measurement, r²SCAN bound trivalent americium too weakly, by about 0.8 eV for each Am atom, and tetravalent by 0.4. So it can make americium divalent where it really isn't.", "The ground state's moments on americium are the spins alone, without the orbital moments that spin–orbit coupling brings. In trivalent americium, the usual kind, the orbital moment cancels the spin, so americium may really have no moment.", "r²SCAN puts the filled 5f levels of americium too high and the empty ones too low, so the real gap may be much wider than r²SCAN's, as it was by 1.5 to 2 eV in our tests of three dioxides.", "With spin–orbit coupling a gap in r²SCAN is usually too narrow, so it needn't be nearer the real one than the gap without.", "r²SCAN can choose the wrong magnetic order, or give one to a crystal that really has none."], "caution": "The crystal's structure or ground state is in some doubt; see the notes after the results.", "structure": {"cell": {"a": 5.069, "c": 38.953}, "sites": [["Ra", "3a", 0, 0, 0], ["Ra", "3b", 0, 0, 0.5], ["Am", "6c", 0, 0, 0.2454], ["C", "6c", 0, 0, 0.1057], ["C", "6c", 0, 0, 0.3748], ["O", "18h", 0.1459, 0.8541, 0.1049], ["O", "18h", 0.1463, 0.8537, 0.3739], ["F", "6c", 0, 0, 0.1854]], "relaxed_in": "r²SCAN", "starting_structure": "a guess, made by putting other elements into another crystal's structure, with its cell estimated from like compounds, by learned potentials and a fit to DFT's volumes"}, "values": {"mean_charges_e": {"Ra": 1.75, "Am": 2.25, "C": 2.36, "O": -1.31, "F": -0.83}, "mean_basin_volumes_Å3": {"Ra": 26.7, "Am": 16.6, "C": 3.1, "O": 13.3, "F": 15.3}}, "ground_state": {"method": "r²SCAN", "program": "our DFT code", "energy_above_hull_meV_per_atom": 0, "magnetic_order": "ferromagnetic", "kind_of_order_is_decided_in_this_method": false}, "notes_on_the_results": {"notes": ["The remaining notes are on the crystal's structure and ground state.", "The magnetic order is undecided, since the lowest states are too close to rank with confidence.", "A distortion to a lower symmetry strains the crystal by up to 0.4% and shifts atoms by up to 0.04 Å, which is averaged out in the structure that is given."]}, "run_times": {"this_property": ["Our DFT code, r²SCAN single point with Bader charges (44 atoms, 72 k-points, spin-polarised): 6.3 min on 16 vCPUs (Intel Xeon)."]}}